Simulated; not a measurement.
{"film": "amorphous In–Zn oxide (In:Zn = 1:3)", "defect": "one H in an oxygen vacancy", "method": "Plane-wave PAW DFT in VASP 6.6.1, with the potentials In_d, Ga_d_GW, Zn, O and H, at 450 eV, in a periodic amorphous cell of about 72 metal atoms, made self-consistent at the one k-point (¼, ¼, ¼). Each run begins with a rough one in PBEsol, which in a charged cell gives a BRMIX warning, as it starts from neutral atoms. Every run is a single point at a structure that r²SCAN relaxed in our DFT code, in a cell that a learned potential had quenched. A defect's structure is a minimum from a search about one site. It needn't be the lowest there, nor its charge the stable one. The cell has one defect for about 100 O, and a uniform background cancels any charge. Its O are matched to the perfect film's by the least movement, which also names any vacant site, and a distance from the defect is from the nearest of that site and its H. r²SCAN and LAK are meta-GGAs, and HSE06 is a screened hybrid. A shift is a core electron's binding energy, as XPS sees it, less its element's mean in the perfect cell. An initial-state shift has no hole, and is that of the depth of r²SCAN's 1s level, for the metals too. A shift with the hole comes from the cost in total energy of taking an electron from one atom's O 1s, In 3d, Ga 2p or Zn 2p shell and out of the cell, while the valence electrons relax, without spin, and the atoms and the other core electrons are held. That cost less the 1s level's depth is set against its mean over eight O, or two atoms of that metal, drawn at random from the perfect cell, and the difference is added to the initial-state shift. A defect's cell is aligned with the perfect one on the levels of the half of the atoms that lie furthest from the defect. The atoms described are any hydroxyl's O, the nearest metal to any H on metal and, where electrons are trapped, the nearby metal or pair of metals whose spheres gain most s electrons in r²SCAN. Beside an H, those must also match the metals that hold the electrons in our DFT code. If that leaves no O or no metal, the most changed one is added, which is that within 4 Å whose 1s level the defect moves most, up or down. In, Ga and Zn count as bonded to O within 2.65, 2.35 and 2.5 Å, and to H within 2.45, 2.2 and 2.25, and H to O within 1.3.", "film's_making": "The film is modelled by 7 cubic, periodic and stoichiometric cells of 153 atoms, with no surface and no hydrogen of their own. A learned potential cooled each from a melt, at 30 K/ps from 1,900 to 700 K, at no pressure. Most compositions were cooled more slowly, but those like this one then tend to crystallise. 3 more of this film's cells were dropped for beginning to crystallise. r²SCAN relaxed the cells to zero pressure, though a cube keeps a shear stress of about 1 GPa, and aged them: it put a vacancy (neutral, and +2) or a proton at each O, or a hydride beside each metal atom, relaxed, undid that and relaxed again, and kept any form that was over 0.04 eV lower with no O–O or metal–metal bond. A wider search can still find lower ones. A sputtered or ALD film isn't made so, and its structure may differ.", "known_errors": "An initial-state shift can have the wrong sign beside a defect: in our first 450 or so defects, r²SCAN's hole added 0.4 to 1.0 eV at a hydroxyl, and took 0.3 to 1.0 eV from a metal with trapped electrons, 0.2 ± 0.1 from a hydride's metal and 0.1 ± 0.2 from an O beside a vacancy. Beside a charged defect that was alone, with no free carriers, the shifts would be roughly 0.2 eV higher for each positive charge and lower for each negative one, which can be 100% of them, and that isn't added. The few drawn atoms leave the zero of the shifts with a hole unsure by about 0.04 eV, or 8% of a shift of 0.5 eV. In five defects' cells, a cutoff of 600 eV or four k-points moved r²SCAN's shifts by at most 0.01 eV, or 2% of their mean size. Between gases, such shifts were within about 5% of those of PySCF with all electrons, though each metal had only two or three gases. No larger cell was tried, and no second code has repeated a film.", "lab_check": "Against hydroxyls' measured O 1s shifts in eight crystalline hydroxides and oxyhydroxides, r²SCAN's were 14% (0.16 eV) off on average, mostly too small, which passes our bar of 25%. LAK's and HSE06's were 12% off. In amorphous InGaZnO₄, ZnGa₂O₄ and ZnAl₂O₄, seven separations of O 1s from a metal's line, less the same in that metal's own oxide, were 92% (0.23 eV) off in r²SCAN, which misses that bar, though the sources themselves scatter by 0.1 to 0.3 eV. The shifts of metal–metal bonds in GaSe and InSe had the right sign and were 33% too small, but are too few for a test. No shift at a vacancy or a hydride was checked.", "series": "XPS shifts: single H atoms in oxygen vacancies in amorphous In–Zn oxide (In:Zn = 1:3)", "cell": {"name": "cell 4, site 144", "atoms_with_no_defect": "In18 Zn54 O81", "side_Å": 12.36, "film's_density_g/cm³": 6.03}, "charge": "−1", "hydrogen_is": "H on metal", "metals_about_the_vacant_site_in_the_perfect_film": "Zn4", "atoms_within_4_Å_of_the_defect_or_described_below,_by_their_numbers_in_this_cell,_xyz_in_Å": "the vacant site: -2.77 1.07 2.28; H 152: 0.00 0.00 0.00; Zn 58: -3.23 0.08 1.50; Zn 32: -1.29 -0.98 -0.32; Zn 25: 0.97 0.74 -1.16; Zn 28: -1.16 1.19 2.79; Zn 57: -2.79 2.77 1.91; O 138: -1.32 -0.61 2.07; Zn 60: 0.51 -1.36 1.92; O 129: -4.98 -0.19 2.31; O 108: 2.02 1.87 0.05; Zn 70: -4.76 0.31 4.14; O 99: 1.82 -0.85 -2.03; O 92: -0.65 -2.71 -0.83; Zn 43: 1.26 -2.47 -1.01; O 116: -2.13 -0.18 -2.04; O 119: -2.36 2.74 -0.20; O 82: 1.97 -0.11 2.37; O 150: -0.01 1.86 -2.47; O 134: -0.85 0.24 4.61; O 97: -4.45 3.84 1.79; O 88: -3.19 -1.39 0.16; In 13: -1.84 -1.63 3.97; O 149: 1.60 -2.74 1.00; O 126: 0.23 2.52 2.88; O 87: -3.44 -0.45 5.24; O 123: -2.17 3.00 5.01; Zn 31: -2.23 1.14 5.67; O 106: -5.41 2.04 4.36; Zn 59: -3.07 1.40 -1.35; O 122: -1.98 4.63 2.25; Zn 51: -1.12 0.49 -3.52; In 9: 2.23 2.02 2.27; O 103: -3.40 -2.62 2.86; Zn 33: -4.18 3.59 -0.24; Zn 21: -4.17 3.16 5.18; Zn 61: -1.05 3.42 -1.50", "about_this_form": ["In r²SCAN this form's highest filled level lies over the conduction edge or within 0.3 eV of it, so in a larger cell the band may take its electrons.", "Its H is bonded as at charge +1, and metals nearby trap the two further electrons. Except in Ga-rich films with no In, such forms nearly always lie over their site's form at +1 in HSE06, even with the Fermi level at the conduction edge.", "The film doesn't go back once this defect is undone, so its changes include a lasting rearrangement."], "atoms": [{"line": "O 1s of atom 138", "is": "the most changed O within 4 Å", "neighbours_(and_how_many_O_each_metal_has)": "Zn at 1.95 Å (3 O), Zn at 1.98 Å (4 O), Zn at 2.10 Å (3 O), In at 2.22 Å (6 O), Zn at 2.41 Å (4 O)", "from_the_defect_Å": 2.23, "in_the_perfect_film": "Zn at 1.90 Å (4 O), Zn at 1.96 Å (4 O), Zn at 1.99 Å (4 O), Zn at 2.05 Å (4 O)", "moved_from_there_Å": 2.06, "initial-state_shift_in_r²SCAN_eV": -0.22, "of_which_the_change_from_the_perfect_film_eV": -0.45, "shift_with_the_hole_eV": {"r²SCAN": -0.54, "LAK": -0.64, "HSE06": -0.61}}, {"line": "Zn 2p of atom 32", "is": "the nearest metal to an H on metal", "neighbours": "O at 1.91, 2.00, 2.07 and 2.41 Å; H at 1.65 Å; nearest metal Zn at 2.86 Å", "from_the_defect_Å": 1.65, "in_the_perfect_film": "O at 1.89, 1.90, 1.94 and 2.05 Å; nearest metal In at 2.93 Å", "moved_from_there_Å": 0.23, "initial-state_shift_in_r²SCAN_eV": 0.12, "of_which_the_change_from_the_perfect_film_eV": 0.49, "shift_with_the_hole_eV": {"r²SCAN": -0.25, "LAK": -0.3, "HSE06": -0.3}}, {"line": "Zn 2p of atom 57", "is": "a metal with a share of the trapped electrons", "neighbours": "O at 1.98, 2.06 and 2.15 Å; nearest metal Zn at 2.44 Å", "from_the_defect_Å": 1.75, "in_the_perfect_film": "O at 1.94, 1.94, 2.05 and 2.08 Å; nearest metal Zn at 2.73 Å", "moved_from_there_Å": 0.88, "s_electrons_gained_in_r²SCAN": 0.09, "initial-state_shift_in_r²SCAN_eV": 0.51, "of_which_the_change_from_the_perfect_film_eV": 0.42, "shift_with_the_hole_eV": {"r²SCAN": -0.31, "LAK": -0.37, "HSE06": -0.41}}, {"line": "Zn 2p of atom 28", "is": "a metal with a share of the trapped electrons", "neighbours": "O at 1.93, 1.95 and 2.08 Å; nearest metal Zn at 2.44 Å", "from_the_defect_Å": 1.69, "in_the_perfect_film": "O at 1.96, 1.97, 1.99 and 2.10 Å; nearest metal Zn at 2.73 Å", "moved_from_there_Å": 1.47, "s_electrons_gained_in_r²SCAN": 0.08, "initial-state_shift_in_r²SCAN_eV": 0.5, "of_which_the_change_from_the_perfect_film_eV": 0.58, "shift_with_the_hole_eV": {"r²SCAN": -0.24, "LAK": -0.33, "HSE06": -0.33}}], "other_atoms_within_4_Å": {"columns": "the atom (and its neighbours), its distance from the defect in Å, its initial-state shift in r²SCAN, and the change in that from the perfect film, in eV", "rows": ["Zn 58 (3 O, was 4 O) 1.34 0.65 0.67", "Zn 25 (3 O and 1 H, was 4 O) 1.68 0.21 0.35", "Zn 60 (4 O) 2.41 0.02 0.13", "O 129 (Zn4) 2.54 0.07 0.28", "O 108 (In2Zn2) 2.75 -0.21 0.00", "Zn 70 (3 O, was 4 O) 2.82 0.20 0.50", "O 99 (InZn3) 2.85 0.07 -0.10", "O 92 (Zn3) 2.91 -0.68 -0.18", "Zn 43 (4 O) 2.95 -0.37 -0.07", "O 116 (InZn3) 2.95 -0.01 -0.28", "O 119 (Zn4) 3.02 -0.16 -0.35", "O 82 (In2Zn) 3.09 -0.19 0.11", "O 150 (Zn4) 3.09 0.06 -0.01", "O 134 (InZn3, was InZn2) 3.13 0.05 0.31", "O 97 (InZn3) 3.28 -0.46 -0.08", "O 88 (InZn3) 3.28 -0.37 -0.22", "In 13 (6 O, was 5 O) 3.31 0.01 -0.04", "O 149 (In2Zn2) 3.33 -0.03 -0.03", "O 126 (In2Zn2) 3.39 -0.03 -0.01", "O 87 (InZn3) 3.39 0.16 0.12", "O 123 (InZn3, was InZn4) 3.40 -0.10 -0.45", "Zn 31 (4 O) 3.43 0.27 0.04", "O 106 (Zn3) 3.50 -0.40 0.09", "Zn 59 (4 O) 3.64 0.18 -0.13", "O 122 (In2Zn2) 3.65 -0.19 0.02", "Zn 51 (4 O) 3.72 -0.06 -0.05", "In 9 (6 O) 3.77 -0.12 0.08", "O 103 (In2Zn2, was In2Zn) 3.79 -0.30 -0.07", "Zn 33 (5 O, was 4 O) 3.83 -0.34 -0.27", "Zn 21 (4 O) 3.84 0.01 -0.15", "Zn 61 (4 O) 3.88 0.21 -0.12"]}, "initial-state_shifts_in_r²SCAN_of_the_cell's_80_O": {"mean_change_from_the_perfect_film_of_the_19_within_4_Å_eV": -0.07, "greatest_eV": {"here": 0.67, "at_the_same_sites_in_the_perfect_film": 0.7}, "number_over_+0.8_eV": {"here": 0, "at_the_same_sites_in_the_perfect_film": 0}}, "rough_addition_to_the_shifts_beside_the_defect_if_it_were_alone,_with_no_background_or_free_carriers,_as_a_point_charge_in_the_film's_calculated_static_permittivity_eV": -0.21, "mean_seconds_for_one_hole_on_16_vCPUs,_with_the_last_two_starting_from_r²SCAN's_orbitals": {"the start in PBEsol": 176, "r²SCAN": 312, "LAK": 475, "HSE06": 1882}, "run_times": ["r²SCAN ground state, with core levels and field gradients, in VASP, 2 runs (153 atoms): 417 to 453 s each on 16 vCPUs (AMD EPYC, Intel Xeon).", "single points with a core hole in r²SCAN, then LAK, then HSE06, in VASP, 4 runs (153 atoms): 2,573 to 3,290 s each on 16 vCPUs (AMD EPYC, Intel Xeon).", "LAK ground state, with core levels and field gradients, in VASP (153 atoms): 454 s on 16 vCPUs (Intel Xeon).", "HSE06 ground state, with core levels and field gradients, in VASP (153 atoms): 2,079 s on 16 vCPUs (AMD EPYC)."]}